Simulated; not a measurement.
{"reaction": "[Zn(H₂O)₆]²⁺ + CHO₂⁻ ⇌ [Zn(CHO₂)(H₂O)₅]⁺ + H₂O", "what": "Binding of CHO₂⁻, to give Zn(II) with 1 × formate, at a net charge of +1", "ligand": {"name": "formate", "as_a_neutral_molecule": "CH₂O₂", "SMILES_without_its_movable_protons,_and_with_its_donors_numbered": "[O-:1]C=[O:2]"}, "about": "An equilibrium in water at 25 °C and infinite dilution, of the sort that decides what wet etches, cleans and polishes dissolve and keep in solution. A complex here has one central atom, and is given in its lowest form found, with whatever number of bound waters that has. Ions and ligands are crossed to fill series, so many of these species would really precipitate, polymerise or react further, or form too slowly to be seen, and none of that is considered.", "series": ["Binding of CHO₂⁻, to give M(II) with 1 × formate, at a net charge of +1", "Binding of L, with a charge of −1, to give Zn(II) with 1 × L, at a net charge of +1", "Binding of CHO₂⁻, to give Zn(II) with n × formate, at a net charge of +2 − n"], "method": {"solvent": "There are two models of the water, both inside a continuum. The fuller one gives each solute 12 explicit outer waters, beyond any that are bound to its centre. The other has no outer waters. The continuum has no hydrogen bonds, and hydrates small or highly charged ions too weakly, so without outer waters a reaction that neutralises charge is often too favourable by many powers of ten.", "structures": "The learned potential OrbMol-v2, with a cheap continuum and corrections from DFT, searched the number of bound waters, the donors, the protons' places, the shape and the conformation. The lowest forms were then relaxed in B3LYP-D4 by PySCF, in C-PCM water with SMD's radii, with def2-SVP on H to F, def2-TZVP on heavier atoms (less the main groups' f functions), and diffuse functions on N, chalcogens and halogens. They were ranked by their free energy in ωB97M-V, the main method, less 8 kJ/mol for each bound water, which is our estimate of its gain from outer waters. The lowest was given outer waters, as were any close second and any likely form with one or two more bound waters, which may last only among outer ones. The lowest of those was then taken, by that method and the potential's vibrations, or by DFT's own where those were in doubt. It's used in every method. The model with no outer waters uses the form from which that cluster was begun, which needn't be its own lowest. Except under its clusters, a species is described below as it is with no outer waters.", "outer_waters": "The learned potential searched about 250 arrangements of the outer waters on that form, and B3LYP-D4 relaxed the whole of the likeliest cluster in which the solute keeps its protons and ligands. Its vibrations are from one-sided differences of DFT's forces, less the potential's estimate of their anharmonic error. A solute X has the chemical potential of X(H₂O)₁₂, less that of (H₂O)₁₂ at a twelfth of the liquid's concentration. One minimum so stands for the liquid's many arrangements. Bound waters may come off as it relaxes, which leaves more than 12 outer ones, and those further ones are subtracted at water's own chemical potential. The solute's conformation isn't searched again among the waters, so it may keep an inner hydrogen bond that they would really open. A free ligand, or an ion with only water's ligands, usually has the mean of two or three independent searches. Any CCSD(T) value with outer waters is ωB97M-V's, plus what CCSD(T) changes in the reaction without them, in which each proton is for this counted as H₃O⁺ less H₂O. There is none if a species has another form among the waters.", "free_energies": "All methods share the terms for nuclear motion: a rigid rotor with B3LYP-D4's unscaled harmonic vibrations, from differences of its forces, with Grimme's free-rotor entropy for modes under about 100 cm⁻¹. Small imaginary wavenumbers, which waters' nearly free turns often give, count as real. The terms include the spin's multiplicity and the symmetry number, which for a complex and its clusters is that of its donors on the nearest ideal polyhedron, halved if it's chiral and its ligand isn't. A linear complex has the whole molecule's, if that is larger. Other forms, conformers and orbital degeneracy aren't counted. Solutes are at 1 mol/L, and water is the pure liquid.", "energies": "Final energies are single points by PySCF, in the def2-TZVPD basis with density fitting, in SMD's continuum of water at 25 °C, with SMD18's radii for Br and I and at least 2 Å for each metal. Elements past Kr have def2's scalar-relativistic core potentials, and there is no other relativity, no spin–orbit coupling and no counterpoise correction. The second continuum is C-PCM, with 1.2 times the van der Waals radii (1.32 Å for H, and at least 2.4 Å for metals) and no surface tensions. The values in a vacuum are on the same structures. There most ions with two or more negative charges don't bind their last electrons, which only the basis holds in. CCSD(T) is a composite estimate of its basis limit in a vacuum, with ωB97M-V's solvation energy added: Hartree–Fock in quadruple zeta, MP2's correlation extrapolated from triple and quadruple zeta (both by PySCF), and Psi4's DLPNO-CCSD(T) less its local MP2 in triple zeta, with its normal cut-offs, but for a tight one on pairs and looser ones on triples. The bases are jun-cc-pV(n+d)Z for H, B to F and Al to Cl, cc-pwCVnZ for the d block, and aug-cc-pwCVnZ less its highest diffuse shell for the heavier p block, with core potentials from Cu on. The d block's outer cores and the heavier p block's d shells are correlated, and other cores are frozen. On 14 small reactions of ours, the local approximation was 0.014 eV (0.6% of their mean size) from canonical CCSD(T) on average, and at most 0.04 eV (3%), and bound every complex a little too weakly.", "water": "With outer waters, a water molecule's chemical potential is the step from (H₂O)₁₂ to (H₂O)₁₃, by the means of about 16 searches of each. Without them, it's that of one molecule in the continuum, at 55.34 mol/L.", "properties": "Charges, spins and Wiberg's bond orders are of ωB97M-V's orbitals in SMD, in intrinsic atomic orbitals that are built on the free atoms' Hartree–Fock orbitals. The frontier levels are that calculation's too, where the lowest empty one is often a diffuse state, and the dipole is about the centre of mass.", "tests": "Of 464 species that were searched again with twice the starts, 13 came out over 14 kJ/mol lower with outer waters, which is 2.5 powers of ten in a constant, and 13 as much higher. The largest fall was 25 kJ/mol. Of 925 searches of outer waters on ions that had several, 1 ended over 25 kJ/mol above their middle one, or the lower of two. Such a stray is left out, but wouldn't be noticed in a complex with a ligand, which nearly always has only one. In 189 reactions with no outer waters, ωB97M-V/def2-QZVPPD was 2.9 kJ/mol from the main method on average (4.2% of their free energies' mean size). In 189 reactions with no outer waters, ωB97M-V by Psi4 was 0.9 kJ/mol from the main method on average (1.3% of their free energies' mean size).", "runs": "The runs below include those on rival forms, whose warnings needn't apply to the forms that are used."}, "results": [{"model": "with 12 outer waters", "equation": "[Zn(H₂O)₆]²⁺ + CHO₂⁻ ⇌ [Zn(CHO₂)(H₂O)₅]⁺ + H₂O", "known_error": "Against 553 binding constants that were measured, or follow from measured constants, ωB97M-V's values with 12 outer waters were 2.5 powers of ten off on average (50% of their mean size), with a mean error of +1.8. The other methods' average misses were: PBE0-D3(BJ) 3.3, r²SCAN-D4 2.9, CCSD(T) 2.5 (on 131). Between like-charged cases that differ only in the ion or the ligand, the 2741 changes were off by 67% of their measured mean size, and 92% of the 1754 of a power of ten or more had the right sign. Within one oxidation state, the 2708 changes were off by 67% of their measured mean size, and 92% of the 1736 of a power of ten or more had the right sign. The check of ωB97M-V, whose marks were 2 powers of ten, 50% and 85%, was missed. For the 270 with a ligand that we class, like this one, as binding by one donor, the mean error was +0.3, with a standard deviation of 1.9. For the 137 with this case's charges, the mean error was +1.3, with a standard deviation of 2.0. For the 45 with this ion, the mean error was +2.7, with a standard deviation of 2.1. For the 4 with this ligand, the mean error was +1.9.", "scatter": "Independent searches of one solute's outer waters scatter by about 6 kJ/mol, which here is a standard deviation of about 1.3 in the value.", "log₁₀ K of binding": {"ωB97M-V": 2.9, "PBE0-D3(BJ)": 2.6, "r²SCAN-D4": 2.9, "CCSD(T)": 3.4}, "agreement": "The 4 methods agree in sign, and span 0.8, or 28% of ωB97M-V's value. They share the structures and the model of the water, whose errors aren't in that spread."}, {"model": "with no outer waters", "equation": "[Zn(H₂O)₆]²⁺ + CHO₂⁻ ⇌ [Zn(CHO₂)(H₂O)₅]⁺ + H₂O", "known_error": "Against 553 binding constants that were measured, or follow from measured constants, ωB97M-V's values with no outer waters were 9.3 powers of ten off on average (185% of their mean size), with a mean error of +9.3. The other methods' average misses were: PBE0-D3(BJ) 10.0, r²SCAN-D4 10.1, LC-ωPBE-D3(BJ) 10.4, CCSD(T) 9.1 (on 188). Between like-charged cases that differ only in the ion or the ligand, the 2741 changes were off by 121% of their measured mean size, and 93% of the 1754 of a power of ten or more had the right sign. Within one oxidation state, the 2708 changes were off by 120% of their measured mean size, and 93% of the 1736 of a power of ten or more had the right sign. The check of ωB97M-V, whose marks were 2 powers of ten, 50% and 85%, was missed. For the 270 with a ligand that we class, like this one, as binding by one donor, the mean error was +6.9, with a standard deviation of 5.1. For the 137 with this case's charges, the mean error was +7.7, with a standard deviation of 4.2. For the 45 with this ion, the mean error was +8.0, with a standard deviation of 5.3. For the 4 with this ligand, the mean error was +5.5.", "log₁₀ K of binding": {"ωB97M-V": 5.9, "PBE0-D3(BJ)": 6.1, "r²SCAN-D4": 6.6, "LC-ωPBE-D3(BJ)": 5.7, "CCSD(T)": 6.4}, "agreement": "The 5 methods agree in sign, and span 0.9, or 15% of ωB97M-V's value. They share the structures and the model of the water, whose errors aren't in that spread.", "in_another_continuum": {"ωB97M-V in C-PCM": 10.1}}], "free_energy's_parts_kJ_per_mol": {"ωB97M-V energy in a vacuum": -874.2, "ωB97M-V SMD solvation": 820.6, "B3LYP-D4 nuclear motion, with spin and symmetry": 19.9, "total with no outer waters": -33.7, "ωB97M-V change to the model with outer waters": 17.4, "total with 12 outer waters": -16.3}, "species": [{"species": "[Zn(H₂O)₆]²⁺", "spin": "singlet", "coordination_number": 6, "shape": "octahedral", "bonds_to_the_centre": [{"donor": "H₂O", "B3LYP-D4_lengths_Å": [2.12, 2.12, 2.121, 2.125, 2.128, 2.128], "ωB97M-V_bond_orders": [0.11, 0.11, 0.11, 0.11, 0.11, 0.11]}], "ωB97M-V_charges_e": {"Zn": 1.58, "H₂O, on average": 0.07}, "most_positive_proton": {"on": "O", "ωB97M-V_charge_e": 0.436, "B3LYP-D4_bond_length_Å": 0.971}, "ωB97M-V_levels_eV": {"highest filled": -12.048, "lowest empty": 0.319}, "ωB97M-V_dipole_D": 6.14, "ωB97M-V_SMD_solvation_energy_kJ_per_mol": -912.2, "CCSD_T1_diagnostic": 0.0096, "B3LYP-D4_zero_point_energy_kJ_per_mol": 382.4, "B3LYP-D4_symmetric_stretch_of_the_bonds_to_the_centre_cm⁻¹": 347, "symmetry_number": 24, "searched": {"relaxations by the learned potential": 264, "constitutions ranked by DFT": 9, "forms that DFT began to relax": 6}, "other_forms": [{"form": "[Zn(H₂O)₅]²⁺", "spin": "singlet", "shape": "trigonal bipyramidal", "donors": {"H₂O": 5}, "free_energy_above_it_with_no_outer_waters_kJ_per_mol": {"ωB97M-V": 15.4, "PBE0-D3(BJ)": 12.4, "r²SCAN-D4": 18.5, "LC-ωPBE-D3(BJ)": 10.0}}], "its_clusters_with_outer_waters": [{"hydrogen_bonds_given_to_the_outer_waters": 12, "hydrogen_bonds_taken_from_them": 5, "ωB97M-V_charge_on_them_e": 0.56, "B3LYP-D4_bonds_to_the_centre_Å": {"H₂O": [2.102, 2.126, 2.15, 2.161, 2.169, 2.171]}, "ωB97M-V_chemical_potential_less_that_with_no_outer_waters_kJ_per_mol": -14.2}, {"hydrogen_bonds_given_to_the_outer_waters": 12, "hydrogen_bonds_taken_from_them": 5, "ωB97M-V_charge_on_them_e": 0.54, "B3LYP-D4_bonds_to_the_centre_Å": {"H₂O": [2.125, 2.137, 2.139, 2.141, 2.162, 2.184]}, "ωB97M-V_chemical_potential_less_that_with_no_outer_waters_kJ_per_mol": -15.3}, {"hydrogen_bonds_given_to_the_outer_waters": 11, "hydrogen_bonds_taken_from_them": 4, "ωB97M-V_charge_on_them_e": 0.56, "B3LYP-D4_bonds_to_the_centre_Å": {"H₂O": [2.119, 2.123, 2.126, 2.138, 2.162, 2.198]}, "ωB97M-V_chemical_potential_less_that_with_no_outer_waters_kJ_per_mol": -17.9}]}, {"species": "CHO₂⁻", "spin": "singlet", "ωB97M-V_most_negative_donor's_charge_e": -0.79, "ωB97M-V_levels_eV": {"highest filled": -9.673, "lowest empty": 1.346}, "ωB97M-V_dipole_D": 2.6, "ωB97M-V_SMD_solvation_energy_kJ_per_mol": -293.4, "CCSD_T1_diagnostic": 0.0189, "B3LYP-D4_zero_point_energy_kJ_per_mol": 53.9, "symmetry_number": 2, "searched": {"relaxations by the learned potential": 132, "constitutions ranked by DFT": 1, "forms that DFT began to relax": 1}, "its_clusters_with_outer_waters": [{"hydrogen_bonds_given_to_the_outer_waters": 0, "hydrogen_bonds_taken_from_them": 5, "ωB97M-V_charge_on_them_e": -0.35, "ωB97M-V_chemical_potential_less_that_with_no_outer_waters_kJ_per_mol": -6.1}, {"hydrogen_bonds_given_to_the_outer_waters": 0, "hydrogen_bonds_taken_from_them": 4, "ωB97M-V_charge_on_them_e": -0.31, "ωB97M-V_chemical_potential_less_that_with_no_outer_waters_kJ_per_mol": -7.2}, {"hydrogen_bonds_given_to_the_outer_waters": 0, "hydrogen_bonds_taken_from_them": 5, "ωB97M-V_charge_on_them_e": -0.34, "ωB97M-V_chemical_potential_less_that_with_no_outer_waters_kJ_per_mol": -8.3}]}, {"species": "[Zn(CHO₂)(H₂O)₅]⁺", "spin": "singlet", "coordination_number": 6, "shape": "octahedral", "opposite_each_other": ["H₂O and H₂O", "H₂O and H₂O", "H₂O and carboxyl O of CHO₂"], "bonds_to_the_centre": [{"donor": "carboxyl O of CHO₂", "B3LYP-D4_lengths_Å": [2.06], "ωB97M-V_bond_orders": [0.15]}, {"donor": "H₂O", "B3LYP-D4_lengths_Å": [2.121, 2.143, 2.147, 2.158, 2.158], "ωB97M-V_bond_orders": [0.12, 0.1, 0.1, 0.1, 0.1]}], "ωB97M-V_charges_e": {"Zn": 1.56, "CHO₂": -0.79, "H₂O, on average": 0.05}, "most_positive_proton": {"on": "O", "ωB97M-V_charge_e": 0.434, "B3LYP-D4_bond_length_Å": 0.971}, "ωB97M-V_levels_eV": {"highest filled": -10.442, "lowest empty": 0.414}, "ωB97M-V_dipole_D": 13.8, "ωB97M-V_SMD_solvation_energy_kJ_per_mol": -354.2, "CCSD_T1_diagnostic": 0.0124, "B3LYP-D4_zero_point_energy_kJ_per_mol": 381.3, "symmetry_number": 4, "searched": {"relaxations by the learned potential": 176, "constitutions ranked by DFT": 15, "forms that DFT began to relax": 9}, "other_forms": [{"form": "[Zn(CHO₂)(H₂O)₄]⁺", "spin": "singlet", "shape": "octahedral", "donors": {"carboxyl O of CHO₂": 2, "H₂O": 4}, "free_energy_above_it_with_no_outer_waters_kJ_per_mol": {"ωB97M-V": 2.6, "PBE0-D3(BJ)": 5.1, "r²SCAN-D4": 7.0, "LC-ωPBE-D3(BJ)": 0.8}}, {"form": "[Zn(CHO₂)(H₂O)₃]⁺", "spin": "singlet", "shape": "trigonal bipyramidal", "donors": {"carboxyl O of CHO₂": 2, "H₂O": 3}, "free_energy_above_it_with_no_outer_waters_kJ_per_mol": {"ωB97M-V": 10.2, "PBE0-D3(BJ)": 9.2, "r²SCAN-D4": 18.2, "LC-ωPBE-D3(BJ)": 2.6}}], "B3LYP-D4_harmonic_wavenumbers_cm⁻¹": "34 47 72 83 88 94 96 102 116 125 133 136 137 156 217 221 226 262 287 312 319 346 392 399 419 422 433 529 535 552 576 601 752 976 1068 1375 1395 1574 1576 1582 1585 1587 1614 2999 3102 3749 3750 3751 3752 3795 3823 3824 3827 3828", "B3LYP-D4_atoms_Å": "Zn 0.000 0.000 0.000; O -3.052 1.131 -0.589; C -2.998 -0.001 -0.057; O -1.943 -0.639 0.249; H -3.956 -0.515 0.179; O 0.687 -1.671 1.154; O -0.537 1.797 -0.990; O 2.079 0.438 -0.309; O -0.054 1.115 1.847; O 0.113 -1.078 -1.866; H -1.535 1.704 -0.943; H 2.630 0.326 0.483; H 0.988 -1.449 -2.067; H -0.020 -2.296 1.380; H 0.517 0.756 2.545; H 0.210 2.045 1.754; H -0.503 -1.827 -1.922; H 2.244 1.348 -0.606; H 1.370 -2.206 0.718; H -0.311 1.791 -1.934", "its_clusters_with_outer_waters": [{"hydrogen_bonds_given_to_the_outer_waters": 9, "hydrogen_bonds_taken_from_them": 4, "ωB97M-V_charge_on_them_e": 0.36, "B3LYP-D4_bonds_to_the_centre_Å": {"carboxyl O of CHO₂": [2.118], "H₂O": [2.118, 2.133, 2.147, 2.148, 2.158]}, "ωB97M-V_chemical_potential_less_that_with_no_outer_waters_kJ_per_mol": -14.7}], "the_first_cluster's_B3LYP-D4_atoms_Å": "Zn 0.000 0.000 0.000; O -3.169 0.627 -0.887; C -3.050 -0.168 0.071; O -1.957 -0.524 0.616; H -3.972 -0.614 0.503; O 0.683 -1.639 1.154; O -0.727 1.636 -1.159; O 2.058 0.416 -0.497; O 0.099 1.312 1.698; O -0.183 -1.265 -1.726; H -1.687 1.378 -1.232; H 2.686 0.274 0.256; H 0.704 -1.577 -2.005; H 0.056 -2.394 1.182; H 0.714 0.971 2.389; H 0.393 2.210 1.441; H -0.701 -2.084 -1.511; H 2.251 1.318 -0.856; H 1.543 -2.038 0.870; H -0.328 1.645 -2.067; O 3.725 -0.232 1.570; H 4.529 0.264 1.787; H 3.134 -0.174 2.360; O 0.475 3.659 0.206; H -0.144 3.101 -0.325; H 0.038 4.516 0.321; O 3.108 -2.737 0.513; H 3.549 -1.944 0.892; H 3.057 -2.562 -0.453; O -0.854 -3.965 1.521; H 0.014 -4.301 1.846; H -1.270 -3.422 2.230; O 2.548 -1.766 -2.046; H 2.538 -0.873 -1.625; H 3.101 -1.689 -2.839; O 2.428 2.901 -1.536; H 1.847 3.397 -0.910; H 3.287 3.348 -1.538; O -2.089 -1.958 2.962; H -2.053 -1.407 2.140; H -1.508 -1.503 3.590; O 1.187 -0.838 5.964; H 0.405 -0.383 6.314; H 1.004 -1.780 6.110; O 1.757 -4.748 2.004; H 2.278 -4.074 1.516; H 2.106 -4.728 2.908; O 1.651 -0.234 3.315; H 1.480 -0.468 4.258; H 1.222 -0.924 2.764; O 0.719 1.822 -3.443; H 1.446 2.229 -2.921; H 1.057 0.953 -3.708; O -1.629 -3.447 -1.055; H -1.466 -4.231 -1.600; H -1.340 -3.696 -0.144"}], "run_times": ["a search by a learned potential (OrbMol-v2, with a cheap continuum), with single points by B3LYP-D4 in C-PCM water in PySCF, 3 runs (3 to 22 atoms): 18 to 226 s each on 8 vCPUs (AMD EPYC).", "relaxation of the likeliest forms by B3LYP-D4 in C-PCM water, in PySCF, 2 runs (19 to 20 atoms): 412 to 470 s each on 8 vCPUs (AMD EPYC).", "a search by a learned potential (OrbMol-v2, with a cheap continuum), with single points and forces by B3LYP-D4 in C-PCM water in PySCF, 2 runs (19 to 20 atoms): 164 to 381 s each on 8 vCPUs (AMD EPYC).", "relaxation of the likeliest forms by B3LYP-D4 in C-PCM water, in PySCF, 2 runs (3 to 4 atoms): 17 to 28 s each on 4 vCPUs (AMD EPYC).", "vibrations by B3LYP-D4 in C-PCM water, in PySCF, 2 runs (3 to 4 atoms): 5 to 17 s each on 4 vCPUs (AMD EPYC).", "def2-TZVPD single points in PySCF, in four functionals in SMD water, and in ωB97M-V also in C-PCM and a vacuum, 9 runs (3 to 20 atoms): 11 to 447 s each on 4 vCPUs (AMD EPYC).", "vibrations by B3LYP-D4 in C-PCM water, in PySCF, 5 runs (14 to 20 atoms): 155 to 290 s each on 16 vCPUs (AMD EPYC, Intel Xeon).", "a search of outer waters by a learned potential (OrbMol-v2, with a cheap continuum), 7 runs (40 to 56 atoms): 508 to 1,153 s each on 32 vCPUs (AMD EPYC).", "relaxation with outer waters by B3LYP-D4 in C-PCM water, in PySCF, 7 runs (40 to 56 atoms): 294 to 777 s each on 16 vCPUs (AMD EPYC).", "vibrations with outer waters by B3LYP-D4 in C-PCM water, in PySCF, 11 runs (40 to 56 atoms): 761 to 2,691 s each on 32 vCPUs (AMD EPYC, Intel Xeon).", "def2-TZVPD single points in PySCF, in three functionals in SMD water, 3 runs (55 atoms): 1,024 to 1,275 s each on 16 vCPUs (AMD EPYC, Intel Xeon).", "def2-TZVPD single points in PySCF, in three functionals in SMD water, 3 runs (40 atoms): 764 to 942 s each on 8 vCPUs (AMD EPYC).", "def2-TZVPD single points in PySCF, in three functionals in SMD water (56 atoms): 1,283 s on 32 vCPUs (AMD EPYC)."]}